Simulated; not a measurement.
{"formula": "La3Nb2N5Se2", "space_group": "I4/mmm", "property": "electric field gradients and quadrupole couplings", "method": {"name": "r²SCAN", "program": "dft", "known_error": "In our tests on 74 crystals, 83 quadrupole couplings of various elements lay typically 10% from the measured ones, and within 25% four times in five, though small ones can be far off."}, "notes": ["The gradients are for atoms at rest. Vzz is the tensor's principal value of largest size. A coupling is the size of eQVzz/h, for the isotope's tabulated quadrupole moment Q (Stone, IAEA, INDC(NDS)-0833, 2021). A site's number counts its element's sites in the structure's order."], "caution": "The crystal's structure or ground state is in some doubt; see the notes after the results.", "values": {"sites": {"La1": {"Vzz_1e21_V_per_m2": -1.67, "asymmetry": 0.0, "isotope": "139La", "quadrupole_coupling_size_MHz": 8.32, "highest_NQR_line_MHz": 1.78}, "La2": {"Vzz_1e21_V_per_m2": 4.73, "asymmetry": 0.0, "isotope": "139La", "quadrupole_coupling_size_MHz": 23.6, "highest_NQR_line_MHz": 5.05}, "Nb": {"Vzz_1e21_V_per_m2": 14.5, "asymmetry": 0.0, "Vzz_axis": "along c (towards a neighbouring N)", "isotope": "93Nb", "quadrupole_coupling_size_MHz": 112, "highest_NQR_line_MHz": 18.7}, "N1": {"Vzz_1e21_V_per_m2": -2.38, "asymmetry": 0.0, "isotope": "14N", "quadrupole_coupling_size_MHz": 1.18, "highest_NQR_line_MHz": 0.883}, "N2": {"Vzz_1e21_V_per_m2": -2.16, "asymmetry": 0.78, "isotope": "14N", "quadrupole_coupling_size_MHz": 1.07, "highest_NQR_line_MHz": 1.01}, "Se": {"Vzz_1e21_V_per_m2": 6.39, "asymmetry": 0.0}}}, "structure": {"cell": {"a": 4.118, "c": 24.051}, "sites": [["La", "2a", 0, 0, 0], ["La", "4e", 0, 0, 0.1608], ["Nb", "4e", 0, 0, 0.419], ["N", "2b", 0, 0, 0.5], ["N", "8g", 0, 0.5, 0.0891], ["Se", "4e", 0, 0, 0.2979]], "relaxed_in": "r²SCAN", "starting_structure": "a calculated one from the Alexandria database"}, "ground_state": {"method": "r²SCAN", "program": "dft", "energy_above_hull_meV_per_atom": 0, "magnetic_order": "none"}, "notes_on_the_results": {"notes": ["By Löwdin's projections, Nb's d orbitals hold 3.45 electrons, and dxy + dx²−y² − (dxz + dyz)/2 − dz² is +0.02, with z along the axis of Vzz. These counts move charge from anions to cations, so they compare only between sites with like neighbours, and to about 0.03 electron. A positive imbalance makes Vzz more positive, but uneven p orbitals, which aren't counted, often outweigh it.", "The remaining notes are on the crystal's structure and ground state.", "In r²SCAN, a gap as narrow as this crystal's is often half the real one, or less."]}, "run_times": {"this_property": ["r²SCAN single point with electric field gradients (12 atoms, 1,024 k-points): 10 s on 16 vCPUs (AMD EPYC).", "r²SCAN single point with electric field gradients (12 atoms, 576 k-points): 12 s on 4 vCPUs (AMD EPYC).", "r²SCAN single point (12 atoms, 576 k-points): 31 s on 4 vCPUs (AMD EPYC).", "Together these used 5.5 vCPU-minutes."]}}